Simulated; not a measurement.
{"formula": "Na2BaNpCl8", "space_group": "P2/m", "property": "Bader charges", "method": {"name": "r²SCAN+U (U = 1 eV on Np), with Bader's analysis of the density", "program": "our DFT code", "known_error": "In our tests on over 100 crystals, our DFT code's and VASP's mean charges of an element differed by 0.01 e in the median, and by about 0.3 e at most, in perchlorates, where our DFT code's match a calculation with all the electrons."}, "notes": ["Sites are numbered by element in the order of the structure's list, and are given only where an element's atoms differ by 0.05 e or more.", "A Bader charge is not an oxidation state: in a salt it's usually smaller, and in an alloy it also counts how the atoms share the space.", "Our own script averages the atoms' charges, and gives any maximum of the density on a bond between two like atoms of a non-metal or metalloid to those atoms.", "The values leave out spin–orbit coupling.", "The remaining notes are on the crystal's structure and ground state.", "The ground state's moments on neptunium are the spins alone, without the orbital moments that spin–orbit coupling brings. The real moments on neptunium, and their order, may be quite different, or they may vanish.", "r²SCAN+U can choose the wrong magnetic order, or give one to a crystal that really has none."], "caution": "The crystal's structure or ground state is in some doubt; see the notes after the results.", "values": {"mean_charges_e": {"Na": 0.9, "Ba": 1.63, "Np": 2.38, "Cl": -0.73}, "charges_of_unlike_sites_e": {"Cl1": -0.84, "Cl2": -0.67, "Cl3": -0.69}, "mean_basin_volumes_Å3": {"Na": 10.1, "Ba": 28.2, "Np": 18.4, "Cl": 37.0}}, "structure": {"cell": {"a": 6.419, "b": 8.959, "c": 6.491, "beta": 89.82}, "sites": [["Na", "2i", 0, 0.2368, 0], ["Ba", "1g", 0.5, 0, 0.5], ["Np", "1h", 0.5, 0.5, 0.5], ["Cl", "2m", 0.135, 0, 0.7734], ["Cl", "2n", 0.1818, 0.5, 0.75], ["Cl", "4o", 0.3363, 0.2872, 0.2727]], "relaxed_in": "r²SCAN+U (U = 1 eV on Np)", "starting_structure": "a calculated one from the Alexandria database"}, "ground_state": {"method": "r²SCAN+U", "program": "our DFT code", "energy_above_hull_meV_per_atom": 69, "magnetic_order": "ferromagnetic", "kind_of_order_is_decided_in_this_method": false}, "notes_on_the_results": {"notes": ["The basins leave out 3% of the cell, where the density is under 0.001 electrons per bohr³.", "The remaining notes are on the crystal's structure and ground state.", "The magnetic order is undecided, since the lowest states are too close to rank with confidence."]}, "run_times": {"this_property": ["Our DFT code, r²SCAN+U single point with Bader charges (12 atoms, 96 k-points, spin-polarised): 73 s on 16 vCPUs (Intel Xeon)."]}}